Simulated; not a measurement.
{"formula": "Ba3Cu2Sc2O5S2", "space_group": "I4/mmm", "property": "Seebeck coefficient against doping and temperature", "of": {"carriers": "electrons"}, "method": {"name": "Boltzmann equation at a constant relaxation time, on r²SCAN's bands with spin–orbit coupling", "program": "The DFT code and BoltzTraP2 26.3.1", "known_error": "In our only tests with gaps over 1 eV in r²SCAN, on three oxides and TiCoSb, whose gaps reach 2.2 eV, it fell short of all 14 measured coefficients, typically by a third. Our checks add no k-points between the lines that a note describes, so a value can occasionally be off by several times what they show, above all where many bands cross near an edge, as in a supercell."}, "notes": ["Each mass is that of one parabolic band with as many electrons and the same conductivity or Seebeck coefficient.", "The values without an axis are for grains of all orientations side by side.", "While one sign of carrier conducts, the coefficient depends on how the relaxation time changes with energy, and not on its length. The second set of values has scattering in proportion to the density of states, which in doped crystals missed measurements by more, nearly always falling short, and sometimes had the wrong sign.", "Doping only moves the Fermi level in the static crystal's bands, which is crude at 10²¹ per cm³. Phonon drag and polarons are left out, and whether the crystal can be so doped or so heated isn't calculated.", "The remaining notes are on the crystal's structure and ground state.", "r²SCAN puts Cu's and Ag's filled d levels too high, so such a compound's gap is typically 0.8 to 1.5 eV too narrow, and can close."], "caution": "Some of these results are doubtful; see the notes after them.", "structure": {"cell": {"a": 4.136, "c": 27.257}, "sites": [["Ba", "2a", 0, 0, 0], ["Ba", "4e", 0, 0, 0.1462], ["Cu", "4d", 0, 0.5, 0.25], ["Sc", "4e", 0, 0, 0.4272], ["O", "2b", 0, 0, 0.5], ["O", "8g", 0, 0.5, 0.0832], ["S", "4e", 0, 0, 0.2969]], "relaxed_in": "r²SCAN", "starting_structure": "a calculated one from the Open Quantum Materials Database"}, "values": {"net_doping_per_cm3": [1e+18, 1e+19, 1e+20, 1e+21], "seebeck_coefficient_microvolt_per_K": {"300 K": [-416, -225, -71, null], "600 K": [-501, -304, -122, null], "900 K": [-548, -351, -163, null]}, "seebeck_coefficient_with_scattering_by_density_of_states_microvolt_per_K": {"300 K": [-366, -178, -56, null], "600 K": [-459, -265, -99, null], "900 K": [-509, -312, -128, null]}, "seebeck_coefficient_by_axis_microvolt_per_K": {"a": {"300 K": [-419, -228, -75, null], "600 K": [-506, -309, -126, null], "900 K": [-552, -355, -165, null]}, "c": {"300 K": [-388, -193, -11, null], "600 K": [-443, -244, -46, null], "900 K": [-485, -287, -104, null]}}, "conductivity_over_relaxation_time_1e18_per_ohm_m_s": {"300 K": [0.057, 0.56, 5.0, null], "600 K": [0.052, 0.52, 4.8, null], "900 K": [0.048, 0.48, 4.4, null]}, "conductivity_over_relaxation_time_by_axis_1e18_per_ohm_m_s": {"a": {"300 K": [0.076, 0.75, 7.1, null], "600 K": [0.072, 0.72, 6.8, null], "900 K": [0.068, 0.67, 6.4, null]}, "c": {"300 K": [0.019, 0.18, 0.83, null], "600 K": [0.012, 0.12, 0.65, null], "900 K": [0.0084, 0.08, 0.52, null]}}, "fermi_level_above_the_conduction_band_bottom_eV": {"300 K": [-0.06, 0.01, 0.13, null], "600 K": [-0.18, -0.05, 0.12, null], "900 K": [-0.31, -0.13, 0.09, null]}, "conductivity_mass_in_electron_masses": {"300 K": [0.5, 0.5, 0.56, null], "600 K": [0.54, 0.55, 0.59, null], "900 K": [0.59, 0.59, 0.63, null]}, "seebeck_mass_in_electron_masses": {"300 K": [0.55, 0.55, 0.53, null], "600 K": [0.53, 0.53, 0.5, null], "900 K": [0.51, 0.51, 0.49, null]}, "highest_power_factor_over_relaxation_time_1e10_W_per_m_K2_s": {"300 K": 3.4, "600 K": 7.5, "900 K": 16}, "doping_at_that_power_factor_per_cm3": {"300 K": 3e+19, "600 K": 6e+19, "900 K": 1e+21}, "seebeck_coefficient_at_that_power_factor_microvolt_per_K": {"300 K": -143, "600 K": -159, "900 K": -79}, "with_a_coefficient_of_at_least_100_microvolt_per_K": {"highest_power_factor_over_relaxation_time_1e10_W_per_m_K2_s": {"900 K": 12}, "doping_at_that_power_factor_per_cm3": {"900 K": 1e+20}, "seebeck_coefficient_at_that_power_factor_microvolt_per_K": {"900 K": -160}}, "gap_of_these_bands_eV": 2.0}, "ground_state": {"method": "r²SCAN", "program": "dft", "energy_above_hull_meV_per_atom": 27, "magnetic_order": "none"}, "notes_on_the_results": {"notes": ["The bands have a gap of 2.00 eV, against a gap of 2.02 eV without spin–orbit coupling.", "The sums count the calculated bands' states within 1.2 eV of the band edges, with BoltzTraP2's limit on the Fermi function's argument (fd._FD_XMAX) set to 60. For the second set, our script finds the mean squared velocity at each energy in bins of 0.005 meV, on up to eight randomly shifted k-meshes.", "BoltzTraP2 interpolated the bands from 153 k-points that symmetry leaves distinct, and misses further points near the edges by about 1 meV. The crystal's lattice planes lie up to 13.6 Å apart, so each k-point near a band edge was put on a line of 12 across the zone, at right angles to those planes. As a check, the sums were repeated with lines of half as many, and with a Fourier series that is smoother from one line to the next, each time with other random shifts. That changes the given tables of Seebeck coefficients and conductivities by 2% or less, with a coefficient's size taken as at least 86 μV/K and at most 500.", "A null Seebeck coefficient at one doping is where the Fermi level would lie over 0.5 eV beyond the gap, which wasn't calculated.", "The highest power factor is sought among the dopings of 10¹⁷ to 10²¹ per cm³ that give the coefficient the carriers' own sign, and leave the Fermi level within 0.5 eV of the gap. At 900 K it is still rising at one of those limits. At 900 K its coefficient is under 100 μV/K in size, so the carriers' own conduction of heat would leave a poor thermoelectric."]}, "run_times": {"this_property": ["r²SCAN+SOC single point with band energies, 3 runs (14 atoms, 49 k-points): from 19 s (bands at 30 k-points) to 34 s (bands at 43 k-points) on 16 vCPUs (Intel Xeon), summing to 76 s.", "r²SCAN+SOC single point with band energies (14 atoms, 49 k-points, bands at 103 k-points): 4.4 min on 4 vCPUs (Intel Xeon).", "BoltzTraP2, band interpolation and Boltzmann transport, 3 runs (14 atoms, 12 bands): from 18 s (153 irreducible k-points) to 20 s (90 irreducible k-points) on 4 vCPUs (AMD EPYC), summing to 58 s.", "Together these used 42 vCPU-minutes."]}}